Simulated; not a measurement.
{"title": "Self-diffusion of Ir in Ir, by vacancies", "series": ["Guests in Ir, on the host's site"], "method": "Plane-wave PAW DFT in our DFT code, in a neutral periodic cell of the ideal crystal, of fixed size, at 0 K, with no zero-point energy or spin–orbit coupling. The learned potential PET-OMat-S 1.0 proposed starting structures, and gives none of the values. r²SCAN relaxed them with quicker settings: a 2×2×2 k-mesh, a smearing of 0.2 eV, coarser grids, larger cores for a host's late metals, and plane waves that fade out around 390 eV. r²SCAN's energies are single points at those structures, on a 6×6×6 mesh (interpolated from a coarser one) with that cutoff at 570 eV and a search for lower electronic and magnetic states, and are extrapolated from a smearing of 0.1 eV to none. PBEsol, RPBE and optB86b-vdW gave single points on the coarse mesh, with spin only where r²SCAN has moments and with those structures stretched to each one's own lattice, and take r²SCAN's correction for the mesh.", "search": "The potential found 3 forms and tried 34 paths between them. r²SCAN then made 4 relaxations, screened the saddles that could matter by single points, and made 3 climbing-image elastic bands, from bent starts. No saddle's vibrations were calculated. The search allows one vacancy, within 4.9 Å of the guest, and at most one host atom on a wrong site, so it leaves out clusters of vacancies. This is diffusion through the perfect lattice, while in a real film grain boundaries are often much faster.", "definitions": "The guest is one marked atom of the host's. The migration barrier is the highest saddle of the lowest path found on which the guest can travel without end, over the defect's lowest form. The activation energy also has the cost of making the vacancy. A removed host atom joins the host. A relaxation volume is by how much the defect would swell a free crystal, and directions are on the conventional cell's three axes.", "known_errors": "Against measurements, the main method's activation energies were 7% off on average (0.23 eV, and at worst 32% too low, for Pt in Pt) for self-diffusion in 9 metals, and 6% off on average (0.22 eV, and at worst 17% too high, for Al in Zr) for 14 solutes in Ni, W, Ti and Zr. Differences between guests in one host were off by 0.28 eV, which is 74% of their mean size, and 10 of the 11 over 0.3 eV had the right sign. That misses our mark for the differences. The barrier wasn't checked apart from the other terms. In tests, a final mesh 1.6 times as dense moved 9 barriers by 0.01 eV on average (0.4% of their size, and 0.03 eV at most), and 21 vacancies' formation energies by 0.03 eV on average (1.4% of their size, and 0.13 eV at most). Cells of twice the size moved 14 barriers by 0.09 eV on average (3.0% of their size, and 0.39 eV at most), and 12 vacancies' formation energies by 0.07 eV on average (2.3% of their size, and 0.29 eV at most). VASP in our DFT code's place moved 7 barriers by 0.01 eV on average (0.3% of their size, and 0.02 eV at most), and 4 vacancies' formation energies by 0.01 eV on average (0.3% of their size, and 0.02 eV at most). The search can miss a lower path or form. Of 53 routes that a test searched again, twice as hard and with other potentials, 4 ended with a saddle or a resting form over 0.1 eV lower, and 2 with one that much higher, by up to 23% of the barrier. ", "host": {"name": "Ir", "structure": "face-centred cubic", "space_group": "Fm-3m (225)", "r²SCAN lattice constants, Å": [3.845, 3.845, 3.845], "r²SCAN bulk modulus, GPa": 377, "supercell": "108 sites, at least 11.53 Å from their images"}, "values": {"migration barrier, eV": {"r²SCAN": 2.65, "PBEsol": 2.77, "RPBE": 2.44, "optB86b-vdW": 2.56}, "vacancy's formation energy, eV": {"r²SCAN": 1.66, "PBEsol": 1.84, "RPBE": 1.48, "optB86b-vdW": 1.75}, "activation energy with equilibrium vacancies, eV": {"r²SCAN": 4.31, "PBEsol": 4.61, "RPBE": 3.92, "optB86b-vdW": 4.31}, "directions": "That barrier is for travel in all three dimensions.", "agreement": "r²SCAN, PBEsol, RPBE and optB86b-vdW put the migration barrier from 2.44 to 2.77 eV, a spread of 12% of r²SCAN's value."}, "rates": {"about": "Each is log₁₀ of a rate in s⁻¹, as ν exp(−E/kT) with that functional's energy. ν is 3.2 THz, the frequency in a sine-shaped well of the limiting hop's r²SCAN height, length and mass. That leaves out the entropy and the number of equivalent hops, which can add two or more decades, and an error of 0.1 eV is 0.75 decades at 400 °C.", "one vacancy's passages over the highest saddle": {"100 °C": {"r²SCAN": -23.3, "PBEsol": -24.9, "RPBE": -20.4, "optB86b-vdW": -22.1}, "400 °C": {"r²SCAN": -7.3, "PBEsol": -8.3, "RPBE": -5.7, "optB86b-vdW": -6.7}, "800 °C": {"r²SCAN": 0.1, "PBEsol": -0.5, "RPBE": 1.1, "optB86b-vdW": 0.5}}, "one guest atom's, with equilibrium vacancies": {"100 °C": {"r²SCAN": -45.6, "PBEsol": -49.7, "RPBE": -40.4, "optB86b-vdW": -45.8}, "400 °C": {"r²SCAN": -19.7, "PBEsol": -22.0, "RPBE": -16.8, "optB86b-vdW": -19.8}, "800 °C": {"r²SCAN": -7.7, "PBEsol": -9.1, "RPBE": -5.9, "optB86b-vdW": -7.8}}}, "the lowest form, in r²SCAN": {"form": "The guest is on a site of Ir, 0.04 Å from its centre. Empty site: Ir (2.7 Å from the guest).", "guest's nearest atoms' distances, Å": {"Ir": [2.68, 2.68, 2.68, 2.68, 2.7, 2.7, 2.73, 2.73, 2.73, 2.73, 2.74]}, "guest's Bader charge, e": 0.01, "guest's Bader volume, Å³": 15.1, "guest's moment, μB": 0.0, "relaxation volume, Å³": -5.3, "atoms around the guest (x y z from it, Å)": "Ir -1.90 0.00 1.90; Ir 0.00 -1.90 1.90; Ir 0.00 -1.90 -1.90; Ir -1.90 0.00 -1.90; Ir -1.90 1.92 0.00; Ir 1.92 -1.90 0.00; Ir 1.95 0.02 1.92; Ir 0.02 1.95 1.92; Ir 1.95 0.02 -1.92; Ir 0.02 1.95 -1.92; Ir 1.94 1.94 0.00"}, "the highest saddle, in r²SCAN": {"on a hop in which": "the guest moves 2.65 Å", "guest's nearest atoms' distances, Å": {"Ir": [2.48, 2.48, 2.49, 2.49, 2.91, 2.91, 2.91, 2.91]}, "guest's Bader charge, e": 0.09, "guest's Bader volume, Å³": 16.9, "guest's moment, μB": 0.0, "relaxation volume, Å³": -1.8, "atoms around the guest (x y z from it, Å)": "Ir -2.05 0.99 0.99; Ir -2.05 -0.99 -0.99; Ir 2.05 0.99 0.99; Ir 2.05 -0.99 -0.99; Ir 0.00 2.77 0.89; Ir 0.00 0.89 2.77; Ir 0.00 -2.77 -0.90; Ir 0.00 -0.90 -2.77"}, "path": {"about": "Energies here are r²SCAN's with the quicker settings, over form A, which is the lowest with the final ones. These hops can be repeated without end, and each round advances the guest by 1.36 Å along [0 1 1] on average.", "forms": {"A": {"energy, eV": 0.0, "form": "The guest is on a site of Ir, 0.04 Å from its centre. Empty site: Ir (2.7 Å from the guest)."}, "B": {"energy, eV": 0.0, "form": "The guest is on a site of Ir, 0.0 Å from its centre. Empty site: Ir (4.7 Å from the guest)."}}, "hops": [{"from": "A", "to": "B", "in which": "an atom of Ir moves 2.65 Å", "top, eV": 2.83}, {"from": "B", "to": "A", "in which": "an atom of Ir moves 2.65 Å", "top, eV": 2.83}, {"from": "A", "to": "A", "in which": "the guest moves 2.65 Å", "top, eV": 2.83}]}, "run_times": ["r²SCAN relaxation of the perfect supercell, in our DFT code (108 atoms): 62 s on 16 vCPUs (AMD EPYC).", "r²SCAN single points at the full cutoff, on the fine mesh with a search for lower electronic states, and on the coarse mesh, in our DFT code, 5 runs (107 to 108 atoms): 973 to 1,104 s each on 16 vCPUs (AMD EPYC).", "single points in PBEsol, RPBE, optB86b-vdW, in our DFT code, 3 runs (107 to 108 atoms): 226 to 663 s each on 8 vCPUs (AMD EPYC).", "relaxations of a reference crystal or molecule in each functional, in our DFT code, 2 runs (1 atoms): 8 to 12 s each on 8 vCPUs (AMD EPYC).", "a search for forms and paths with the learned potential PET-OMat-S 1.0, which only proposes structures (107 atoms): 218 s on 8 vCPUs (Intel Xeon).", "a stretch of the search for the lowest path, which is many r²SCAN relaxations and elastic bands, in our DFT code (107 atoms): 711 s on 16 vCPUs (AMD EPYC).", "a search for single sites' forms with the learned potential PET-OMat-S 1.0, which only proposes structures (107 atoms): 73 s on 4 vCPUs (Intel Xeon).", "r²SCAN relaxations of one site, in our DFT code (107 atoms): 82 s on 8 vCPUs (AMD EPYC)."]}